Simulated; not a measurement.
{"formula": "Pt3Ag2Au", "space_group": "P-3m1", "property": "optical response and colour of a metal", "method": {"name": "r²SCAN", "program": "dft", "known_error": "In our tests on 21 metals, its reflectance near 633 nm missed the measured one by 4 percentage points in the median, but by 19 to 28 in copper, TiN and AuAl₂, and in an earlier test by 38 in VN."}, "notes": ["The spectrum is that of independent particles, without local fields or spin–orbit coupling. The free electrons' damping isn't calculated, but taken as 0.1 eV. The transitions between bands are smeared by 0.1 eV, and their lifetimes, which would smooth peaks and dips, are left out.", "A reflectance is a flat surface's at normal incidence, and the colour is that of its mirror reflection in daylight. They and ε are means over polarisations. The film is free-standing and has that mean ε, and the sunlight is AM1.5G. The sphere is far smaller than the wavelength, and a value for a range is a mean over photon energy.", "r²SCAN puts the filled d bands of Ag too high, so any transitions from them begin too low, in a true metal by some tenths of an eV.", "The lowest plasmon is taken as the first energy at which ε₁ rises through zero with an ε₂ under 2, or under 5 if that zero is sharp. The strongest peak of energy loss can lie far higher. Over 8 eV ε₁ often grazes zero, so the plasmon can be many eV wide, and another zero could have counted. Its energy hasn't been tested against measurement."], "values": {"unscreened_plasma_energy_of_free_electrons_eV": 6.91, "least_unscreened_plasma_energy_over_polarisations_eV": 5.12, "polarisation_of_plasmon_and_onset": "across c", "lowest_plasmon_eV": 23.72, "interband_onset_eV": null, "reflectance_percent": {"450 nm": 55, "550 nm": 60, "633 nm": 64, "650 nm": 65}, "permittivity_at_633_nm": {"ε1": -9.0, "ε2": 16}, "interband_ε2": {"0.5 eV": 39, "0.75 eV": 39, "1 eV": 32, "1.25 eV": 24, "1.5 eV": 19, "2 eV": 15, "3 eV": 10, "5 eV": 5.2}, "plasmonic_quality_−ε1/ε2_at_633_nm": 0.57, "colour_CIELAB": {"L*": 82, "a*": 1, "b*": 5, "C*": 5}, "sunlight_absorbed_by_an_opaque_piece_percent": 31, "daylight_through_a_10_nm_film_percent": 28, "width_of_hyperbolic_range_eV": 0.0, "absorption_of_a_small_sphere_in_water_um2_per_um3": {"400 to 700 nm": 20, "700 to 1350 nm": 4.0}, "mean_interband_ε2_from_800_to_2500_nm": 30}, "structure": {"cell": {"a": 2.8, "c": 14.24}, "sites": [["Pt", "1a", 0, 0, 0], ["Pt", "2d", "1/3", "2/3", 0.3318], ["Ag", "2d", "1/3", "2/3", 0.8337], ["Au", "1b", 0, 0, 0.5]], "relaxed_in": "r²SCAN", "starting_structure": "a calculated one from the Open Quantum Materials Database"}, "ground_state": {"method": "r²SCAN", "program": "dft", "energy_above_hull_meV_per_atom": 16, "magnetic_order": "none"}, "notes_on_the_results": {"notes": ["The free electrons' plasma energy is 6.91 eV (7.6 across c and 5.1 along c). The plasmon is given for light polarised across c, where the crystal conducts best. That polarisation's ε₁ first rises through zero at 5.73 eV, but with an ε₂ of 4.6 that is too damped to count as a plasmon. With such a loss a zero counts only if its width is under a fifth of its energy, and this one's width is 4.76 eV. The lowest zero that is sharp, or has little loss, is the plasmon at 23.72 eV.", "For light polarised across c, the ε₂ of the transitions between bands is already over 1 at 0.3 eV, the lowest energy that is looked at, so no onset is given. A clear window, in which it stays under 1 just above the plasmon, is looked for only where the plasmon lies under 5 eV.", "At 633 nm, depending on the polarisation, it reflects 66% across c and 61% along c, a contrast of 5 points.", "The absorption of a small sphere of it in water has no strong, clear peak between 0.5 and 5 eV, but rises to 84 μm² per μm³ by 5 eV. The sphere's plasmon needs ε₁ near −3.5 and a small ε₂.", "From 5.67 eV to 5.72 eV, ε₁ is negative for one polarisation and positive for another. But to count as hyperbolic it has to be larger in size than ε₂ in both, and no such range is 0.05 eV wide. Within that stretch it comes nearest at 5.69 eV, where ε is −0.07 + 4.7i across c and 0.06 + 4.2i along c."]}, "run_times": {"this_property": ["r²SCAN single point with independent-particle optics (6 atoms, 675 k-points, 105 bands, k·p interpolation between the k-points): 73 s on 4 vCPUs (AMD EPYC)."]}}